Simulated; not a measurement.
{"formula": "Zr3Ir", "space_group": "I-42m", "property": "magnetic ground state among collinear orders", "method": {"name": "r²SCAN", "program": "dft", "known_error": "On metals with no moment on V to Ni or in an f shell in our tests, it told rightly whether a magnet has a net moment or is an antiferromagnet in 4 of 7, gave moments to 7 of 18 that have no magnetic order, and made weak magnets' moments several times too large. Its competing phases and elements may have used one too. Put on one zero, their energies agreed within 0.13 meV per atom in nine of ten, but about one magnetic run in fifty ended in another state."}, "notes": ["The moments are spins alone, and a site's is that within a sphere whose radius is about 0.4 of its atom's shortest bond.", "A label such as Zr2 counts that element's sites, in the structure's order.", "The values with spin–orbit coupling rest on a further run, with no atom moved and the spins started along c. All the others leave it out.", "The polarisation is averaged over about 0.1 eV."], "caution": "Some of these results are doubtful; see the notes after them.", "values": {"magnetic_order": "ferromagnetic", "kind_of_order_is_decided_in_this_method": true, "net_moment_μB_per_formula_unit": 0.25, "magnetisation_T": 0.034, "site_moments_μB": {"Zr2": 0.14}, "spin_polarisation_at_fermi_level_percent": 8, "with_spin_orbit": {"net_spin_moment_μB_per_formula_unit": 0.21}, "without_it_on_the_same_k_points": {"net_spin_moment_μB_per_formula_unit": 0.22}, "list_of_orders": [{"order": "parallel spins", "energy_meV_per_magnetic_atom": 0}, {"order": "no moments", "energy_meV_per_magnetic_atom": 4.8}]}, "structure": {"cell": {"a": 10.765, "c": 5.739}, "sites": [["Zr", "8f", 0.354, 0, 0], ["Zr", "8i", 0.096, 0.096, 0.2388], ["Zr", "8i", 0.2053, 0.2053, 0.7446], ["Ir", "8g", 0.2922, 0, 0.5]], "relaxed_in": "r²SCAN", "starting_structure": "a measured one from the Crystallography Open Database"}, "ground_state": {"method": "r²SCAN", "program": "dft", "energy_above_hull_meV_per_atom": 1}, "notes_on_the_results": {"notes": ["By their coarse meshes of k-points, the list's energies can be several meV off.", "Learned potentials relaxed some other structures of this formula and put them higher, and DFT didn't calculate them, so one may still be lower.", "DFT often gives a metal weak moments that the real one lacks, so this one's may not be real.", "This is the lowest state found from ten collinear starts. The list's distances and energies, per magnetic atom, are from rougher runs with fewer k-points, on the structure relaxed from parallel spins. With the full k-points, and relaxed only where that promised a gain, the best other state lies 5.2 meV per magnetic atom higher. The atoms that count as magnetic here are 1/3 of the Zr."]}}